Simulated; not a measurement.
{"formula": "Sr3Sn2O7", "space_group": "I4/mmm", "property": "band gap", "method": {"name": "HSE06, without phonons or spin–orbit coupling, but for the values that name the coupling", "program": "dft", "known_error": "In our tests on 31 oxides and halides of Zn, Cd, Ga, In, Ge, Sn or Sb, HSE06's gap was nearly always narrower than the measured one, by 0.55 eV on average."}, "notes": ["The change that spin–orbit coupling makes to the gap is from HSE06 made self-consistent with it.", "Coordinates of k are in the reciprocal axes of the conventional cell."], "structure": {"cell": {"a": 4.063, "c": 20.671}, "sites": [["Sr", "2a", 0, 0, 0], ["Sr", "4e", 0, 0, 0.1857], ["Sn", "4e", 0, 0, 0.4011], ["O", "2b", 0, 0, 0.5], ["O", "4e", 0, 0, 0.3021], ["O", "8g", 0, 0.5, 0.097]], "relaxed_in": "r²SCAN", "starting_structure": "a calculated one from the Alexandria database"}, "values": {"band_gap_eV": 3.9, "gap_type": "indirect", "valence_top_at": "zone-boundary point k = (0.5, 0.5, 0)", "conduction_bottom_at": "Γ", "least_direct_gap_eV": 4.38, "least_direct_gap_at": "Γ", "band_gap_with_spin_orbit_eV": 3.91, "least_direct_gap_with_spin_orbit_eV": 4.37}, "ground_state": {"method": "r²SCAN", "program": "dft", "energy_above_hull_meV_per_atom": 14, "band_gap_eV": 2.96, "band_gap_with_spin_orbit_eV": 2.97, "magnetic_order": "none"}, "notes_on_the_results": {"notes": ["The remaining notes are on the crystal's structure and ground state.", "Another structure of this formula, one from the Materials Project in space group Cmcm, lies 13 meV per atom below the crystal."]}, "run_times": {"this_property": ["HSE06 single point (12 atoms, 64 k-points): 10 s on 16 vCPUs (AMD EPYC).", "HSE06 single point with band energies (12 atoms, 25 k-points, bands at 1 k-point): 10 s on 16 vCPUs (AMD EPYC).", "HSE06+SOC single point with band energies (12 atoms, 25 k-points, bands at 1 k-point): 33 s on 16 vCPUs (AMD EPYC).", "Together these used 14 vCPU-minutes."]}}